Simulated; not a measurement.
{"formula": "LaPO", "space_group": "Cmcm", "property": "plasma frequency and Fermi velocity", "method": {"name": "r²SCAN", "program": "The DFT code and BoltzTraP2 26.3.1", "known_error": "In our tests on 28 metals, its plasma frequencies missed the measured ones by 13% in the median and were mostly too high, most of all in the magnets Fe and FeSn, at 1.7 and 2.6 times the measured."}, "notes": ["BoltzTraP2 interpolated the bands from 2032 irreducible k-points. The sums over the Fermi surface are at 300 K, without spin–orbit coupling. The plasma frequency is Drude's, unscreened. All electrons are taken to have one mean free path λ, which isn't calculated. Correlations that make electrons heavier are left out."], "structure": {"cell": {"a": 4.144, "b": 13.804, "c": 3.988}, "sites": [["La", "4c", 0, 0.1609, 0.25], ["P", "4c", 0, 0.4612, 0.25], ["O", "4c", 0, 0.7452, 0.25]], "relaxed_in": "r²SCAN", "starting_structure": "a calculated one from the Alexandria database"}, "values": {"plasma_frequency_eV": 3.49, "rms_fermi_velocity_1e5_m_per_s": 6.97, "resistivity_times_mean_free_path_1e-16_ohm_m2": 34.0, "lowest_plasma_frequency_eV": 0.29, "highest_plasma_frequency_eV": 5.64, "resistivity_times_mean_free_path_along_best_axis_1e-16_ohm_m2": 14.7, "resistivity_times_mean_free_path_along_worst_axis_1e-16_ohm_m2": null}, "ground_state": {"method": "r²SCAN", "program": "dft", "energy_above_hull_meV_per_atom": 17, "magnetic_order": "none"}, "notes_on_the_results": {"notes": ["The plasma frequency is 5.64 eV along c, 2.15 along a and 0.29 along b, with a root mean square of 3.49. On their own k-mesh, these sums have 0.18 states per eV and atom at the Fermi level.", "The resistivity times λ is 14.7 × 10⁻¹⁶ Ω m² along c, 50.2 along a and 2600 along b, with a harmonic mean of 34.0. A product of over 999 isn't given as a value, since it is only rough, and the k-mesh's noise can make it far too low."]}, "run_times": {"this_property": ["r²SCAN single point with band energies (6 atoms, 400 k-points, bands at 132 k-points): 18 s on 4 vCPUs (AMD EPYC).", "r²SCAN single point with band energies, 6 runs (6 atoms, 400 k-points): from 8 s (bands at 296 k-points) to 27 s (bands at 2,032 k-points) on 16 vCPUs (AMD EPYC), summing to 77 s.", "BoltzTraP2, band interpolation and Boltzmann transport, 4 runs (6 atoms, 2 bands): from 4 s (132 irreducible k-points) to 25 s (2,032 irreducible k-points) on 4 vCPUs (AMD EPYC), summing to 39 s.", "Together these used 24 vCPU-minutes."]}}